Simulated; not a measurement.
{"formula": "PbTiO3", "space_group": "P4mm", "property": "a dopant's or impurity's charge states, levels and formation energy", "of": {"defect": "Mo on Ti's site"}, "series": ["Guests on Ti's site in PbTiO3 (P4mm)", "Mo on Ti's site in different crystals"], "results": {"r²SCAN": {"method": {"name": "r²SCAN supercell at one k-point, searched from several starting structures in PBEsol, corrected for its size, and set against HSE06's band edges, with the energies of the states that are stable or nearly so from a larger supercell of 115 atoms", "program": "VASP 6.6.1 for the supercells and the alignment of the band edges, and our DFT code for the host's permittivities, gap in HSE06 and competing phases, with our own scripts for the search, the relaxations and the size correction", "known_error": "As it's run here, against 33 measured levels of 4d and 5d metals on a site (21 in Si or Ge), this method was 0.18 eV off on average, or 14% of the gap (35% at worst), and mostly too high, where guessing mid-gap is 26% off. Any that it didn't find in the gap (5) count as at its edge. That passed our mark. The tests of the method as it's run here weren't blind: the calculation, and our rules for which values count, were refined after results on those cases had been seen, though nothing was fitted to them. Formation energies were checked only for 8 interstitial 3d metals in Si, and were 0.43 eV (16%) from measured ones on average, and mostly too low.", "formation_energies": "They are VASP's, all raised by 0.12 eV, which is our DFT code's difference from it on single points at a charge of +2, each with its own elements. That is because VASP's PAW files here are lighter."}, "values": {"host_band_gap_in_HSE06_eV": 3.06, "stable_charges": [2, 1, 0], "further_charges_may_be_stable": true, "transition_levels": [{"charges": "+2/+1", "above_valence_band_eV": 1.71, "below_conduction_band_eV": 1.35}, {"charges": "+1/0", "above_valence_band_eV": 2.39, "below_conduction_band_eV": 0.67}], "formation_energy_with_fermi_level_at_valence_band_top_eV": {"+2": -3.0, "+1": -1.29, "0": 1.1}, "formation_energy_with_fermi_level_in_mid_gap_eV": 0.06, "growth_for_these_energies": {"favours_the_defect": "most", "chemical_potentials_from_elements_at_0_K_eV": {"Mo": -1.07, "Ti": -4.66}, "in_equilibrium_with": ["elemental Pb", "solid PbMoO₄ from the Materials Project", "solid PbTi₃O₇ from the Materials Project"]}, "unpaired_electrons": {"+2": 0, "+1": 1, "0": 2}, "capture_of_a_carrier": {"charge_before": 1, "captures": "hole", "zero_phonon_line_eV": 1.71, "relaxation_energy_eV": 0.79, "mean_phonon_energy_meV": 80, "huang_rhys_factor": 9.8, "classical_barrier_to_nonradiative_capture_eV": 0.27, "emission_peak_if_radiative_eV": 0.92, "emission_width_at_300_K_eV": 0.62}}, "bader_charges": {"method": "Bader's partition of r²SCAN's density in our DFT code, on VASP's structures and spins, in units of e. They are usually much smaller than formal charges.", "by_the_cell's_charge": {"+2": {"guest": 2.84, "atom_that_it_replaces": 2.28, "nearest_neighbours": [{"element": "O", "count": 5, "mean_charge": -1.14, "in_the_perfect_crystal": -1.25}]}, "+1": {"guest": 2.59, "atom_that_it_replaces": 2.28, "nearest_neighbours": [{"element": "O", "count": 5, "mean_charge": -1.18, "in_the_perfect_crystal": -1.25}]}, "0": {"guest": 2.35, "atom_that_it_replaces": 2.28, "nearest_neighbours": [{"element": "O", "count": 5, "mean_charge": -1.22, "in_the_perfect_crystal": -1.25}]}}}, "second_code": {"method": "Our DFT code repeated the stable states in r²SCAN as single points on VASP's structures and spins, with its own PAW files and its own energies of the elements. It then searched each for a lower electronic state, with the spin free and the atoms held. The structures, the band edges, any change in a larger supercell and any hydrogen-like estimate are taken from the first calculation, so those aren't checked.", "levels_above_valence_band": {"(+2/+1)": {"VASP_eV": 1.71, "dft_eV": 1.7, "difference_as_percent_of_the_gap": -0.4}, "(+1/0)": {"VASP_eV": 2.39, "dft_eV": 2.38, "difference_as_percent_of_the_gap": -0.2}}, "formation_energy_from_the_elements_in_mid_gap": {"VASP_eV": 3.53, "dft_eV": 3.65, "difference_as_percent": 3.4}, "search_by_charge": {"+2": "It found no state more than 0.05 eV lower.", "+1": "It found no state more than 0.05 eV lower.", "0": "It found no state more than 0.05 eV lower."}}, "g0w0": {"method": "Our DFT code ran G₀W₀ from r²SCAN, without spin–orbit coupling, on the host's own cell, with a k-mesh of 4×4×3, and on the defect's closed shells, with the supercell's 60 sites and one k-point. A closed shell's quasiparticle gives the level with the atoms held, and our own code corrects that for the cell's size, taking its charge as a point. VASP's energy of the relaxation that follows is added where an electron leaves, and subtracted where one arrives. A level that takes several electrons at once is the mean of its steps. These levels weren't converged in the cell's size or checked against measurements, and a d or f level can depend strongly on the functional from which G₀W₀ starts.", "host's_gap_eV": 3.33, "levels": {"(+2/+1)": {"r²SCAN's_level_as_percent_of_HSE06's_gap": 56, "G₀W₀'s_level_above_its_valence_band_eV": 2.04, "as_percent_of_its_gap": 61, "steps": [{"from_charge": 2, "to_charge": 1, "G₀W₀'s_level_with_the_atoms_held_eV": 2.51, "r²SCAN's_relaxation_energy_eV": 0.46, "change_in_a_larger_supercell_eV": -0.01}]}}}}, "HSE06": {"method": {"name": "HSE06 supercell at one k-point, with the atoms relaxed from where r²SCAN left them after a search in PBEsol, and corrected for its size, with r²SCAN's changes of energy in a larger supercell of 115 atoms", "program": "Our DFT code, after the semilocal runs in VASP 6.6.1, with our own scripts for the search, the relaxations and the size correction", "known_error": "As it's run here, against 33 measured levels of 4d and 5d metals on a site (21 in Si or Ge), this method was 0.12 eV off on average, or 10% of the gap (32% at worst), and mostly too high, where guessing mid-gap is 26% off. Any that it didn't find in the gap (6) count as at its edge. That passed our mark. The tests of the method as it's run here weren't blind: the calculation, and our rules for which values count, were refined after results on those cases had been seen, though nothing was fitted to them."}, "values": {"host_band_gap_eV": 3.12, "stable_charges": [2, 1, 0], "further_charges_may_be_stable": true, "transition_levels": [{"charges": "+2/+1", "above_valence_band_eV": 1.56, "below_conduction_band_eV": 1.56}, {"charges": "+1/0", "above_valence_band_eV": 2.4, "below_conduction_band_eV": 0.71}], "capture_of_a_carrier": {"charge_before": 2, "captures": "electron", "zero_phonon_line_eV": 1.56, "relaxation_energy_eV": 0.84, "mean_phonon_energy_meV": 79, "huang_rhys_factor": 10.6, "classical_barrier_to_nonradiative_capture_eV": 0.15, "emission_peak_if_radiative_eV": 0.72, "emission_width_at_300_K_eV": 0.64}}}, "DD-RSH-CAM": {"method": {"name": "DD-RSH-CAM supercell at one k-point, with the atoms relaxed from where r²SCAN left them after a search in PBEsol, and corrected for its size, with r²SCAN's changes of energy in a larger supercell of 115 atoms", "program": "Our DFT code, after the semilocal runs in VASP 6.6.1, with our own scripts for the search, the relaxations and the size correction", "known_error": "As it's run here, against 31 measured levels of 4d and 5d metals on a site (21 in Si or Ge), this method was 0.17 eV off on average, or 13% of the gap (32% at worst), and mostly too high, where guessing mid-gap is 25% off. Any that it didn't find in the gap (6) count as at its edge. That passed our mark. It gave no value for 2 more. The tests of the method as it's run here weren't blind: the calculation, and our rules for which values count, were refined after results on those cases had been seen, though nothing was fitted to them."}, "values": {"host_band_gap_eV": 3.86, "stable_charges": [2, 1, 0], "further_charges_may_be_stable": true, "transition_levels": [{"charges": "+2/+1", "above_valence_band_eV": 1.56, "below_conduction_band_eV": 2.3}, {"charges": "+1/0", "above_valence_band_eV": 2.51, "below_conduction_band_eV": 1.35}], "capture_of_a_carrier": {"charge_before": 2, "captures": "electron", "zero_phonon_line_eV": 2.3, "relaxation_energy_eV": 0.91, "mean_phonon_energy_meV": 86, "huang_rhys_factor": 10.6, "classical_barrier_to_nonradiative_capture_eV": 0.53, "emission_peak_if_radiative_eV": 1.39, "emission_width_at_300_K_eV": 0.68}}}}, "agreement": "The functionals r²SCAN, HSE06 and DD-RSH-CAM agree that this defect can turn positive (a donor level), and that it is stable at a charge of +2, +1 and 0. A level counts here however deep it is, and needn't dope the crystal. Further charges may be stable in each. Of the levels that can be compared, (+2/+1) differs most: r²SCAN, HSE06 and DD-RSH-CAM put it 56%, 50% and 40% of the way up their gaps, and differ by 16% of the gap. These results aren't independent: the hybrids start from r²SCAN's structures and spins, or from each other's, and try no other charge, and r²SCAN takes HSE06's band edges.", "formation_energy_from_the_elements_in_mid_gap": {"about": "The guest comes from its element at 0 K, and any atom that it replaces returns to its own, so no compound limits their chemical potentials. The Fermi level is in the middle of HSE06's gap, and each method has its own lowest charge there. The elements have r²SCAN's structures and magnetic orders in each method, but for weak moments and moves worth under 0.05 eV, and any change that r²SCAN found in a larger supercell is added in each. Unless it's noted otherwise, the r²SCAN and rev-vdW-DF2 values are VASP's, shifted by our DFT code's difference from it on single points in r²SCAN. The HSE06 value comes from the same code and supercells as its levels, with no dispersion forces. The rev-vdW-DF2 value comes from single points in VASP on r²SCAN's structures and spins, at each charge within 0.5 eV of the lowest in r²SCAN. HSE06's and rev-vdW-DF2's formation energies haven't been checked against measurements. The charge in mid-gap is +2 in r²SCAN, +1 in HSE06, +2 in rev-vdW-DF2. HSE06's value rests on elemental Mo and Ti, and a hybrid is poorly suited to a metal with partly filled d bands.", "r²SCAN": {"program": "VASP, shifted towards our DFT code", "charge": 2, "energy_eV": 3.65}, "HSE06": {"program": "our DFT code", "charge": 1, "energy_eV": 3.91, "by_charge_with_fermi_level_at_valence_band_top_eV": {"+2": 0.79, "+1": 2.35, "0": 4.75}}, "rev-vdW-DF2": {"program": "VASP, shifted towards our DFT code", "charge": 2, "energy_eV": 3.57}, "agreement": {"on_the_sign": "they agree", "spread_eV": 0.34, "spread_as_percent_of_the_mean_size": 9}}, "explaining_quantities": {"about": "These are for the first supercell, and the charges that came out stable, except those whose energy is only an estimate. Each functional relaxes from the last one's structure, and stops once it's predicted to gain under 8 meV more (16 in r²SCAN, after its first step), so distances may be a few hundredths of an Å off its own minimum, or still the last one's. One k-point can split bonds that should be equal, by as much as 6% for a soft centre in a narrow gap, and so a splitting of that size doesn't show a real distortion. A guest's move off its site may be false too. Orbitals are Kohn–Sham ones at the supercell's one k-point, which misses the band edges, and count from that functional's own valence-band top with no correction for the cell's charge, so they aren't transition levels. The nearest atoms needn't all be bonded.", "host_band_edges_on_r²SCAN's_structure_with_the_mean_potentials_aligned": {"r²SCAN": {"valence_band_top_eV": 0.0, "conduction_band_bottom_eV": 2.14}, "HSE06": {"valence_band_top_eV": -0.37, "conduction_band_bottom_eV": 2.69}}, "host_static_permittivity_in_r²SCAN_principal_values": [16.8, 52.2, 52.2], "r²SCAN": {"moments_and_shares": "within VASP's atomic spheres", "nearest_atoms_of_the_replaced_atom_Å": {"O": [1.76, 1.97, 1.97, 1.97, 1.97]}, "by_charge": {"+2": {"no_atom_moved_in_this_functional": true, "nearest_atoms_Å": {"O": [1.74, 1.9, 1.91, 1.91, 1.91]}, "guest_off_its_site_Å": 0.16, "largest_move_of_a_host_atom_Å": 0.18, "the_cell's_moment_μB": 0, "highest_filled_orbital": {"eV": -0.54, "percent_on_the_guest": 0}, "lowest_empty_orbital": {"eV": 1.68, "percent_on_the_guest": 47}}, "+1": {"nearest_atoms_Å": {"O": [1.73, 1.97, 1.97, 1.97, 1.97]}, "guest_off_its_site_Å": 0.08, "largest_move_of_a_host_atom_Å": 0.12, "the_cell's_moment_μB": 1, "moment_on_the_guest_μB": 0.72, "highest_filled_orbital": {"eV": 1.15, "percent_on_the_guest": 60}, "lowest_empty_orbital": {"eV": 2.05, "percent_on_the_guest": 16}}, "0": {"nearest_atoms_Å": {"O": [1.85, 1.96, 1.97, 2.04, 2.04]}, "guest_off_its_site_Å": 0.19, "largest_move_of_a_host_atom_Å": 0.14, "the_cell's_moment_μB": 2, "moment_on_the_guest_μB": 1.4, "highest_filled_orbital": {"eV": 1.69, "percent_on_the_guest": 66}, "lowest_empty_orbital": {"eV": 2.17, "percent_on_the_guest": 7}}}}, "HSE06": {"moments_and_shares": "Hirshfeld's and Voronoi's, in our DFT code", "nearest_atoms_of_the_replaced_atom_Å": {"O": [1.72, 1.98, 1.98, 1.98, 1.98]}, "by_charge": {"+2": {"nearest_atoms_Å": {"O": [1.71, 1.89, 1.89, 1.89, 1.89]}, "guest_off_its_site_Å": 0.15, "largest_move_of_a_host_atom_Å": 0.16, "the_cell's_moment_μB": 0, "highest_filled_orbital": {"eV": -0.55, "percent_on_the_guest": 0}, "lowest_empty_orbital": {"eV": 2.55, "percent_on_the_guest": 42}}, "+1": {"nearest_atoms_Å": {"O": [1.71, 1.97, 1.97, 1.97, 1.97]}, "guest_off_its_site_Å": 0.08, "largest_move_of_a_host_atom_Å": 0.11, "the_cell's_moment_μB": 1, "moment_on_the_guest_μB": 0.76, "highest_filled_orbital": {"eV": 0.76, "percent_on_the_guest": 50}, "lowest_empty_orbital": {"eV": 3.02, "percent_on_the_guest": 15}}, "0": {"nearest_atoms_Å": {"O": [1.83, 1.98, 1.99, 2.06, 2.07]}, "guest_off_its_site_Å": 0.17, "largest_move_of_a_host_atom_Å": 0.13, "the_cell's_moment_μB": 2, "moment_on_the_guest_μB": 1.5, "highest_filled_orbital": {"eV": 1.38, "percent_on_the_guest": 56}, "lowest_empty_orbital": {"eV": 3.15, "percent_on_the_guest": 6}}}}, "DD-RSH-CAM": {"moments_and_shares": "Hirshfeld's and Voronoi's, in our DFT code", "nearest_atoms_of_the_replaced_atom_Å": {"O": [1.71, 1.98, 1.98, 1.98, 1.98]}, "by_charge": {"+2": {"nearest_atoms_Å": {"O": [1.69, 1.89, 1.89, 1.89, 1.89]}, "guest_off_its_site_Å": 0.15, "largest_move_of_a_host_atom_Å": 0.16, "the_cell's_moment_μB": 0, "highest_filled_orbital": {"eV": -0.55, "percent_on_the_guest": 0}, "lowest_empty_orbital": {"eV": 2.98, "percent_on_the_guest": 48}}, "+1": {"nearest_atoms_Å": {"O": [1.69, 1.97, 1.97, 1.97, 1.97]}, "guest_off_its_site_Å": 0.09, "largest_move_of_a_host_atom_Å": 0.11, "the_cell's_moment_μB": 1, "moment_on_the_guest_μB": 0.8, "highest_filled_orbital": {"eV": 0.39, "percent_on_the_guest": 47}, "lowest_empty_orbital": {"eV": 3.72, "percent_on_the_guest": 20}}, "0": {"nearest_atoms_Å": {"O": [1.82, 1.99, 2.0, 2.07, 2.08]}, "guest_off_its_site_Å": 0.16, "largest_move_of_a_host_atom_Å": 0.13, "the_cell's_moment_μB": 2, "moment_on_the_guest_μB": 1.57, "highest_filled_orbital": {"eV": 1.06, "percent_on_the_guest": 56}, "lowest_empty_orbital": {"eV": 3.88, "percent_on_the_guest": 6}}}}}, "structure": {"host": {"relaxed_in": "r²SCAN", "relaxed_by": "our DFT code", "cell": {"a": 3.842, "c": 4.483}, "sites": [["Pb", "1a", 0, 0, 0], ["Ti", "1b", 0.5, 0.5, 0.4515], ["O", "1b", 0.5, 0.5, 0.8398], ["O", "2c", 0.5, 0, 0.3487]], "starting_structure": "a measured one from the Crystallography Open Database"}, "defect_in_r²SCAN": {"supercell_vectors_Å": [[7.685, -3.842, 4.483], [3.842, 7.685, -4.483], [-3.842, 7.685, 4.483]], "the_16_nearest_atoms_from_the_guest_by_charge_Å": {"+2": [["O", 0.01, 0.01, 1.74], ["O", 0.0, -1.88, -0.33], ["O", 1.87, 0.0, -0.34], ["O", -1.88, 0.0, -0.33], ["O", -0.01, 1.88, -0.34], ["O", 0.01, 0.0, -2.47], ["Pb", 1.99, 1.99, -1.97], ["Pb", -2.0, -2.0, -1.96], ["Pb", 2.01, -2.0, -1.97], ["Pb", -2.01, 2.01, -1.97], ["Pb", 1.94, -1.96, 2.62], ["Pb", -1.97, -1.94, 2.61], ["Pb", -1.96, 1.94, 2.62], ["Pb", 1.97, 1.97, 2.64], ["Ti", -0.01, 3.87, 0.13], ["Ti", 0.0, -3.87, 0.13]], "+1": [["O", 0.01, 0.0, 1.73], ["O", -1.92, -0.01, -0.42], ["O", -0.01, -1.92, -0.42], ["O", -0.01, 1.92, -0.43], ["O", 1.92, 0.0, -0.44], ["O", 0.0, 0.0, -2.54], ["Pb", 1.97, 1.98, -2.02], ["Pb", -1.98, -1.99, -2.01], ["Pb", 1.99, -1.99, -2.02], ["Pb", -1.99, 1.99, -2.02], ["Pb", 1.94, -1.95, 2.53], ["Pb", -1.96, 1.93, 2.54], ["Pb", -1.96, -1.94, 2.54], ["Pb", 1.96, 1.96, 2.56], ["Ti", -0.01, 3.84, 0.05], ["Ti", -0.01, -3.85, 0.06]], "0": [["O", 0.04, 0.01, 1.84], ["O", -1.93, 0.0, -0.34], ["O", 1.94, -0.01, -0.35], ["O", 0.01, 2.02, -0.26], ["O", 0.0, -2.03, -0.24], ["O", 0.0, -0.01, -2.4], ["Pb", -1.96, -2.02, -1.87], ["Pb", 1.96, 2.01, -1.89], ["Pb", 1.98, -2.03, -1.87], ["Pb", -1.98, 2.02, -1.89], ["Pb", 1.88, -1.89, 2.59], ["Pb", -1.91, 1.87, 2.62], ["Pb", -1.92, -1.89, 2.6], ["Pb", 1.91, 1.91, 2.63], ["Ti", 3.85, 0.0, 0.14], ["Ti", -3.85, 0.01, 0.13]]}}}, "notes": {"on all the methods": ["Charges from +2 to 0 were calculated, in a supercell of 60 atoms whose images lie 9.7 Å apart. There, at one mean-value k-point, away from Γ, VASP relaxed 31 defect structures with PBEsol, and then, with r²SCAN, the best at each charge that the defect held. A relaxation stops, often at its first step in the second functional, once it is predicted to gain under 4 meV more in the first or 8 meV in the second (16 after its first step), and that gain is counted. One that runs out of steps may have up to 50 meV left. The size correction (after Kumagai and Oba) uses a static permittivity of 17 to 52 by axis. Of the structures in PBEsol, 20 began from random distortions, at charges of +2, +1 and 0. Where PBEsol left other forms near the best there, the lowest few were relaxed in r²SCAN too. That stage found no clearly lower state that is counted.", "Only the nearest neighbours are listed, so longer bonds may be left out.", "Every value leaves out spin–orbit coupling, which in r²SCAN narrows the host's gap by 0.02 eV (1%).", "The host was relaxed with its symmetry kept. On a coarser k-mesh that both codes took, VASP's gap with the supercell's PAW files differs from our DFT code's in HSE06 by −0.065 eV (−2.1%), and in DD-RSH-CAM by −0.062 eV (−1.7%). The conduction-band bottom is set by our DFT code's gap, so depths below it from VASP's cells would change by as much against VASP's own.", "DD-RSH-CAM's share of exact exchange comes from the electronic permittivity in r²SCAN, and wasn't made self-consistent. Fitted to the screening in the random-phase approximation on r²SCAN's bands, its inverse range is 1.40 Å⁻¹.", "The search can still miss a lower structure. In 91 settled defects of a random sample, twelve further random starting structures at each charge that they held lowered the least energy at some Fermi level by over 0.1 eV in 11, in r²SCAN's first supercell. The median of those falls was 0.4 eV (17% of the gap), and the largest 1.9 eV. Counting unstable charges too, 27 of 424 states fell by over 0.1 eV. This record's values include no such further random structures.", "To scale any error here, 0.1 eV is 3.3% of this crystal's gap in HSE06. The tests and other runs of ours that the methods' notes cite mostly used earlier builds of the programs."], "on r²SCAN": ["Aligned by the mean electrostatic potential, HSE06's valence-band top lies 0.37 eV below r²SCAN's, and its conduction-band bottom 0.55 eV above r²SCAN's, whose gap is 2.14 eV with the supercell's settings. Unless it is said below, a deep level stays put while those edges move, so its depth changes by that edge's shift.", "With r²SCAN, VASP also relaxed the states that are stable or nearly so in a larger supercell, of 115 atoms whose images lie 12.2 Å apart, and corrected them likewise. That changed their energies by +0.04 eV at +2, +0.03 eV at +1 and +0.08 eV at 0. The results include those changes, while the structures and the relaxation that follows a capture are the first cell's. Any other charge takes the change of the nearest one that was repeated. Counting from the valence-band top, the first cell alone gave (+2/+1) at 1.72 eV; (+1/0) at 2.33 eV.", "At a charge of +2, it has 5 O at 1.74 to 1.91 Å, where Ti had 5 O at 1.74 to 1.98 Å. At a charge of +1, with one unpaired electron and 70% of the atoms' spin on one Mo, it has 5 O at 1.73 to 1.97 Å, where Ti had 5 O at 1.74 to 1.98 Å. At a charge of 0, with two unpaired electrons and 72% of the atoms' spin on one Mo, it has 5 O at 1.85 to 2.04 Å, where Ti had 5 O at 1.74 to 1.98 Å.", "At a charge of +1 the defect can capture a hole from the valence-band top, which frees 1.71 eV. The atoms then move, by 1.5 amu^½ Å in mass-weighted distance, and give 0.79 eV to phonons, so the emission peaks at 0.92 eV. Of that relaxation, 0.36 eV is the correction for the cell's size, mostly for the ions' polarisation beyond it. The motion and its forces are only those within the cell. By the forces that set off that motion, the phonons' mean energy is 80 meV, and so the Huang–Rhys factor is 9.8. That makes the band 0.59 eV wide at half its height in the cold, and 0.62 eV at 300 K. The two states' parabolas cross 0.27 eV up, which is the classical barrier to capture without light. Any error in HSE06's gap passes into these energies. Stiff modes rule the phonons' mean energy, so the Huang–Rhys factor is a lower bound. This isn't the light of a transition within Mo's own d or f shells, which wasn't calculated. In our tests of an earlier version of this method in GaN, emission peaks were 0.15 to 0.9 eV too low, or 4 to 26% of its gap.", "Where Mo has a partly filled d or f shell, its levels are less sure, since r²SCAN misplaces such a shell. No run was made at a negative charge, since the search stops where PBEsol shows no level of the defect's own for more electrons, so such a state isn't ruled out.", "O₂ is taken as no richer than at 1000 K and 1 bar, and all else is at 0 K. With the Fermi level less than 1.50 eV above the valence-band top its energy is below zero, so it would form until it had pushed the Fermi level back.", "In such a compound of Pb and Ti, HSE06's gap may be too wide as well as too narrow, and the levels' depths err with it. The edges' error also passes into the formation energies of charged states, and of those with a shallow or localised carrier.", "The chemical potentials rest on energies at 0 K in r²SCAN, by our DFT code, of the elements, the host and any competing phases, each relaxed within its symmetry and searched for lower magnetic states in small cells. Those phases were picked from lists of known and predicted crystals by earlier calculations and learned potentials' estimates, so one may have been missed. Unmeasured cells that seem to be only the host with a little of the guest weren't counted."], "on HSE06": ["Our DFT code then relaxed the perfect cell and three of the defect's structures in HSE06, on the same lattice. The perfect cell's atoms moved by up to 0.04 Å, which gained 0.22 eV, and the defect's structures were given the same moves beforehand. The valence-band top and the gap of 3.12 eV are HSE06's by our DFT code for the crystal's own cell, whose atoms were relaxed likewise, but on a k-mesh and with its symmetry kept. That widened the gap by 0.06 eV.", "At each structure's end our DFT code searched for a lower electronic state, with the net spin free. The atoms were held in that search, so it can miss a state that is lower only once they have moved. For the states that count it found none more than 0.03 eV lower.", "With r²SCAN, VASP also relaxed the states that are stable or nearly so in a larger supercell, of 115 atoms whose images lie 12.2 Å apart, and corrected them likewise. That changed their energies by +0.04 eV at +2, +0.03 eV at +1 and +0.08 eV at 0. HSE06 wasn't run in that cell, and its energies at those charges are given the same changes. Any other charge takes the change of the nearest one that was repeated.", "As the Fermi level rises through the gap, the defect's charge goes from +2 to +1, then 0. (+2/+1) lies 1.56 eV above the valence-band top and 1.56 eV below the conduction-band bottom. (+1/0) lies 2.40 eV above the valence-band top and 0.71 eV below the conduction-band bottom. No negative state was found to be stable in the gap.", "Counting from the valence-band top, the study from r²SCAN's energies, in HSE06's gap of 3.06 eV on r²SCAN's structure, has (+2/+1) at 1.71 eV; (+1/0) at 2.39 eV.", "At a charge of +2, it has 5 O at 1.71 to 1.89 Å, where Ti had 5 O at 1.70 to 1.98 Å. At a charge of +1, with one unpaired electron and 71% of the atoms' spin on one Mo, it has 5 O at 1.71 to 1.97 Å, where Ti had 5 O at 1.70 to 1.98 Å. At a charge of 0, with two unpaired electrons and 75% of the atoms' spin on one Mo, it has 5 O at 1.83 to 2.07 Å, where Ti had 5 O at 1.70 to 1.98 Å.", "The defect's own relaxation in HSE06 gained 0.02 eV at +2, 0.02 eV at +1 and 0.05 eV at 0.", "At a charge of +2 the defect can capture an electron from the conduction-band bottom, which frees 1.56 eV. The atoms then move, by 1.9 amu^½ Å in mass-weighted distance, and give 0.84 eV to phonons, so the emission peaks at 0.72 eV. Of that relaxation, 0.23 eV is the correction for the cell's size, mostly for the ions' polarisation beyond it. The motion and its forces are only those within the cell. By the forces that set off that motion, the phonons' mean energy is 79 meV, and so the Huang–Rhys factor is 11. That makes the band 0.61 eV wide at half its height in the cold, and 0.64 eV at 300 K. The two states' parabolas cross 0.15 eV up, which is the classical barrier to capture without light. Any error in HSE06's gap passes into these energies. Stiff modes rule the phonons' mean energy, so the Huang–Rhys factor is a lower bound. This isn't the light of a transition within Mo's own d or f shells, which wasn't calculated. This hybrid's light, as it's calculated here, wasn't checked against measurement.", "Where Mo has a partly filled d or f shell, its levels are less sure, since its starting structures and spins come from semilocal functionals, and a hybrid too can misplace such a shell. No run was made at a negative charge, since the search stops where PBEsol shows no level of the defect's own for more electrons, so such a state isn't ruled out.", "In such a compound of Pb and Ti, HSE06's gap may be too wide as well as too narrow, and the levels' depths err with it."], "on DD-RSH-CAM": ["Our DFT code then relaxed the perfect cell and three of the defect's structures in DD-RSH-CAM, on the same lattice. The perfect cell's atoms moved by up to 0.05 Å, which gained 0.43 eV, and the defect's structures were given the same moves beforehand. The valence-band top and the gap of 3.86 eV are DD-RSH-CAM's by our DFT code for the crystal's own cell, whose atoms were relaxed likewise, but on a k-mesh and with its symmetry kept. That widened the gap by 0.10 eV. DD-RSH-CAM's share of exact exchange falls from 100% at short range to 17% at long range, which is the inverse of the crystal's electronic permittivity, and is half way between at 0.3 Å. Where a band edge is made of d levels whose shell isn't full, DD-RSH-CAM's gap can be far too wide: by 1 to 3 eV in the monoxides from MnO to NiO (Liu et al., 2020, J. Phys.: Condens. Matter 32, 015502). In our tests it is 0.7 eV too wide in TiO₂, whose shell is empty, and in LiCoO₂, whose cobalt has no moment, it is 6.5 eV where HSE06 gives 4.2.", "At each structure's end our DFT code searched for a lower electronic state, with the net spin free. The atoms were held in that search, so it can miss a state that is lower only once they have moved. For the states that count it found none more than 0.03 eV lower.", "With r²SCAN, VASP also relaxed the states that are stable or nearly so in a larger supercell, of 115 atoms whose images lie 12.2 Å apart, and corrected them likewise. That changed their energies by +0.04 eV at +2, +0.03 eV at +1 and +0.08 eV at 0. DD-RSH-CAM wasn't run in that cell, and its energies at those charges are given the same changes. Any other charge takes the change of the nearest one that was repeated.", "As the Fermi level rises through the gap, the defect's charge goes from +2 to +1, then 0. (+2/+1) lies 1.56 eV above the valence-band top and 2.30 eV below the conduction-band bottom. (+1/0) lies 2.51 eV above the valence-band top and 1.35 eV below the conduction-band bottom. No negative state was found to be stable in the gap.", "Counting from the valence-band top, the study from r²SCAN's energies, in HSE06's gap of 3.1 eV, has (+2/+1) at 1.71 eV; (+1/0) at 2.39 eV. That puts (+2/+1) 1.35 eV and (+1/0) 0.67 eV below HSE06's conduction-band bottom.", "At a charge of +2, it has 5 O at 1.69 to 1.89 Å, where Ti had 5 O at 1.69 to 1.98 Å. At a charge of +1, with one unpaired electron and 72% of the atoms' spin on one Mo, it has 5 O at 1.69 to 1.97 Å, where Ti had 5 O at 1.69 to 1.98 Å. At a charge of 0, with two unpaired electrons and 78% of the atoms' spin on one Mo, it has 5 O at 1.82 to 2.08 Å, where Ti had 5 O at 1.69 to 1.98 Å.", "The defect's own relaxation in DD-RSH-CAM gained 0.03 eV at +2, 0.02 eV at +1 and 0.08 eV at 0.", "At a charge of +2 the defect can capture an electron from the conduction-band bottom, which frees 2.30 eV. The atoms then move, by 1.9 amu^½ Å in mass-weighted distance, and give 0.91 eV to phonons, so the emission peaks at 1.39 eV. Of that relaxation, 0.27 eV is the correction for the cell's size, mostly for the ions' polarisation beyond it. The motion and its forces are only those within the cell. By the forces that set off that motion, the phonons' mean energy is 86 meV, and so the Huang–Rhys factor is 11. That makes the band 0.66 eV wide at half its height in the cold, and 0.68 eV at 300 K. The two states' parabolas cross 0.53 eV up, which is the classical barrier to capture without light. Any error in DD-RSH-CAM's gap passes into these energies. Stiff modes rule the phonons' mean energy, so the Huang–Rhys factor is a lower bound. This isn't the light of a transition within Mo's own d or f shells, which wasn't calculated. This hybrid's light, as it's calculated here, wasn't checked against measurement.", "Where Mo has a partly filled d or f shell, its levels are less sure, since its starting structures and spins come from semilocal functionals, and a hybrid too can misplace such a shell. No run was made at a negative charge, since the search stops where PBEsol shows no level of the defect's own for more electrons, so such a state isn't ruled out."]}, "run_times": ["HSE06 single point, with a search for lower states, in our DFT code, 2 runs (60 atoms): 310 to 396 s each on 8 vCPUs (AMD EPYC).", "HSE06 relaxation, with a search for lower states, in our DFT code, 4 runs (60 atoms): 192 to 1,342 s each on 8 vCPUs (AMD EPYC, Intel Xeon).", "HSE06 band edges of the host in our DFT code (5 atoms): 8 s on 16 vCPUs (AMD EPYC).", "HSE06 relaxation of the host's own cell in our DFT code (5 atoms): 46 s on 8 vCPUs (Intel Xeon).", "HSE06 band edges of the host in our DFT code (5 atoms): 23 s on 8 vCPUs (Intel Xeon).", "DD-RSH-CAM single point, with a search for lower states, in our DFT code, 2 runs (60 atoms): 433 to 871 s each on 8 vCPUs (AMD EPYC, Intel Xeon).", "DD-RSH-CAM relaxation, with a search for lower states, in our DFT code, 4 runs (60 atoms): 430 to 3,117 s each on 8 vCPUs (AMD EPYC, Intel Xeon).", "DD-RSH-CAM band edges of the host in our DFT code (5 atoms): 13 s on 16 vCPUs (AMD EPYC).", "DD-RSH-CAM relaxation of the host's own cell in our DFT code (5 atoms): 74 s on 8 vCPUs (Intel Xeon).", "DD-RSH-CAM band edges of the host in our DFT code (5 atoms): 29 s on 8 vCPUs (AMD EPYC).", "HSE06 single point of a reference in our DFT code, 2 runs (1 to 2 atoms): 21 to 37 s each on 8 vCPUs (AMD EPYC).", "r²SCAN single point, with a search for lower states, in our DFT code, 4 runs (60 atoms): 57 to 115 s each on 8 vCPUs (Intel Xeon).", "r²SCAN single point of a reference in our DFT code, 2 runs (1 to 2 atoms): 4 to 6 s each on 8 vCPUs (AMD EPYC).", "G₀W₀ of the host in our DFT code (5 atoms): 7 s on 16 vCPUs (AMD EPYC).", "G₀W₀ of a doped supercell in our DFT code (60 atoms): 42 s on 16 vCPUs (AMD EPYC)."]}